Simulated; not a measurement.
{"film": "amorphous In–Zn oxide (In:Zn = 1:5)", "defect": "one N in place of an O", "series": "N atoms in place of O in amorphous In–Zn oxide (In:Zn = 1:5), from site to site", "method": "Plane-wave PAW DFT in our DFT code, at the one k-point (¼, ¼, ¼) and at the film's own fixed lattice. r²SCAN found the structures, with the middle of a smooth cutoff at 330 eV in the searches and then at 540 eV. HSE06, DD-PBE0 and HISS are single points at those structures, at 510 eV. DD-PBE0 has 1/ε∞ = 0.253 of exact exchange, by the film's calculated ε∞, and HISS is a double range-separated hybrid. An even number of electrons was relaxed without spin, and then tested for a lower magnetic state in r²SCAN, but not in the hybrids. \"HSE06, relaxed\" is no single point, but has each structure converged again in HSE06. At each charge DFT relaxed starting structures about the site. Where a first round of those gave a form of the wanted sort, with an even number of electrons, a learned potential proposed more. The lowest form of that sort was taken, which needn't be the lowest in the cell. Where hops were searched, it then settled, step by step, into any lower minimum that it reaches with its charge kept, either over less than 0.2 eV or, if that minimum is no hop away, by a way no higher than its lowest hop. The film wasn't annealed about it. At −1 it's the ion N³⁻ at the chosen O's site, or within 2.5 Å of it. At 0 that N has one hole, and at +1 it's bonded to a neighbouring O, wherever the two then lie. A lone N with two holes, or one that is bonded to several O, wasn't searched. A single hole counts as trapped if two atoms have at least 0.45 of its spin in r²SCAN, by Hirshfeld's moments. r²SCAN tends to spread a hole, and to distort the film too little about it. It may find none where a hybrid would, and the hybrids' single points may bind one too weakly. That, or a missed form, would make the correlation energy U too low. A formation energy has the Fermi level at the same method's conduction edge, counts N from ½N₂ and O from ½O₂ at rest, and has Kumagai and Oba's correction for a charge's images. A level (q/q′) is the Fermi level at which those charges' lowest forms tie. Unless they say otherwise, levels are counted from the same method's conduction edge in the perfect cell, with its atoms at rest, so a positive one is in the band. The valence edge is that cell's highest filled level, and a level under it means that the holes would rather be in the band. Two charges' forms may lie at different places, and what is calculated from both then includes the energy of that move. The edges are from a 2×2×2 mesh through Γ. Electrons that spread over more than a quarter of the atoms are the band's, and give no value. Atoms' charges and spins, lengths and harmonic wavenumbers are r²SCAN's, the last with all but the defect's own atoms held. A free energy adds the ideal gases, those atoms' modes and an O₂'s spin states, less the chosen O's three modes for each O of the film that those atoms include or replace, and no other change in the film's vibrations or edges. To see whether the glass itself had relaxed, each of r²SCAN's forms was undone and relaxed, which can miss a gain. A form one hop away wasn't, and may include one. It's the end of a hop that was recorded, and others may end lower. In, Ga and Zn count as bonded to O, F or N within 2.65, 2.35 and 2.5 Å, and to Cl within 0.35 more. Two anions are bonded within 2.1 Å, or 2.3 with Cl. A metal's count of O leaves out an added O₂. Its bond to O is broken or made if it passes that length by 0.15 Å on both sides. Coordinates are in Å from the middle of the defect's anions, or from the O that has most of a lone hole, as are a form's distances to the chosen site and to other forms. The film's change leaves out any atom that is added or taken out, with its bonds.", "film's_making": "The film is modelled by 6 cubic, periodic and stoichiometric cells of 150 atoms, with no surface and no hydrogen of their own. A learned potential cooled each from a melt, at 30 K/ps from 1,900 to 700 K, at no pressure. Most compositions were cooled more slowly, but those like this one then tend to crystallise. 2 more of this film's cells were dropped for beginning to crystallise. r²SCAN relaxed the cells to zero pressure, though a cube keeps a shear stress of about 1 GPa, and aged them: it put a vacancy (neutral, and +2) or a proton at each O, or a hydride beside each metal atom, relaxed, undid that and relaxed again, and kept any form that was over 0.04 eV lower with no O–O or metal–metal bond. A wider search can still find lower ones. A sputtered or ALD film isn't made so, and its structure may differ.", "known_errors": "At 30 sites of ten such defects in three compositions, r²SCAN's search was repeated with up to twice the starts and other random shakes. Of their 55 forms, 51 kept their energy within 0.05 eV. The other four differed by 0.3 to 0.5 eV (20 to 35% of r²SCAN's mean gap), two each way, so a search can miss a lower form. In cells four times as large, relaxed again in r²SCAN at the lower cutoff and with no new search, 55 formation energies moved by 0.13 eV, and 39 levels by 0.12 (root mean squares; both about 9% of that gap). Those of charged added O, of two holes and of two trapped electrons moved by up to 0.5. At the same structures, 16 r²SCAN levels differed in VASP by 0.04 eV, and 47 formation energies by 0.08 (root mean squares; 3 and 6% of that gap). From each method's conduction edge, 27 two-electron levels of added O, and of N, F or Cl in an O's place, lay on average 0.60 eV higher in r²SCAN than in the RPA with G₀W₀'s edge, and 0.42 higher in HSE06 (20 and 14% of G₀W₀'s gap). DD-PBE0's and HISS's differed from the RPA's by 2 and 4% of it (root mean squares).", "lab_check": "No energy or level of this defect in an amorphous film was compared with a measurement, so those and their trends with composition are unchecked. In crystals, the enthalpies of making Zn₃N₂, GaN and InN from their metals' oxides and N₂, with O₂ given off, were compared with measured ones, at 298 K and with r²SCAN's harmonic modes. HSE06's were 8% too low (0.39 eV for each N; a root mean square), which misses our bar of 0.2 eV, DD-PBE0's 8%, r²SCAN's 6% and HISS's 3%. HSE06's changes between metals were off by 22% of the measured changes, within our bar of 50%. In crystalline ZnO, the (0/−1) level's depth under the conduction edge was compared with a measured optical threshold. HSE06's was 45% too shallow (0.95 eV), which misses our bar of 0.3 eV, r²SCAN's 72%, DD-PBE0's 30% and HISS's 27%, though a threshold can overstate a level's depth. There HSE06 puts most of the neutral form's hole on N, as is observed. The level's change between oxides is unchecked. HSE06's gap of amorphous InGaZnO₄ is 21% under measured ones, and DD-PBE0's and HISS's are 8 to 9% over.", "cell": {"atoms": "In12 Zn60 O78", "side_Å": 12.31, "film's_density_g/cm³": 5.92}, "site": "cell 1, site 141 (In2Zn2), an O that was chosen at random, apart from its cell's others, though its defect then led to a lower form of the cell", "that_O_in_the_perfect_film": {"its_metals_(and_how_many_O_each_has)": "Zn at 2.08 Å (4 O), Zn at 2.08 Å (4 O), In at 2.20 Å (5 O), In at 2.31 Å (6 O)", "Bader_charge_e": -1.31, "electron's_potential_energy_over_the_mean_at_O_eV": 0.26, "atoms_within_3.5_Å_of_it_xyz": "O 0.00 0.00 0.00; Zn -1.19 1.62 0.53; Zn 0.54 -0.21 2.00; In -0.21 -2.17 -0.28; In 1.84 1.37 -0.26; Zn -1.70 0.04 -1.99; O 0.35 2.79 0.20; O 0.41 -2.13 1.85; O -2.64 0.99 -0.52; O 2.25 0.64 1.67; O -1.78 -1.89 -1.72; O 1.60 -2.45 -1.26; O 1.77 1.87 -2.28"}, "cell's_gap_eV": {"r²SCAN": 0.96, "HSE06": 2.09, "DD-PBE0": 2.81, "HISS": 2.96, "HSE06, relaxed": 2.13}, "calculated_static_permittivity_in_the_correction": 12.1, "charges": [{"charge": "+1", "starting_structures": "34, of which 2 shared their charge with a band, or had no bond to hold it", "it_is": "N bonded to an O", "bonds": ["O–N at 1.533 Å"], "its_anions": [{"atom": "O", "its_metals_(and_how_many_O_each_has)": "Zn at 1.92 Å (4 O), Zn at 2.11 Å (4 O)", "Bader_charge_e": -0.88}, {"atom": "N", "its_metals_(and_how_many_O_each_has)": "Zn at 1.94 Å (3 O), In at 2.20 Å (4 O), In at 2.20 Å (4 O)", "Bader_charge_e": -0.89}], "from_the_chosen_site_Å": 0.76, "film's_change": {"furthest_move": "O by 2.11 Å", "move_over_0.5_Å": "4 O and 2 Zn", "bonds_broken": "1 In–O and 7 Zn–O", "bonds_made": "1 In–O and 5 Zn–O"}, "atoms_within_3.5_Å_xyz": "O -0.44 0.13 0.61; N 0.44 -0.13 -0.61; Zn -0.85 2.00 0.66; Zn -0.71 -0.12 -2.17; Zn 1.06 -0.21 2.05; In 0.58 -2.31 -0.41; In 2.21 1.17 -0.45; O 0.94 2.77 0.22; O 1.11 -2.10 1.73; O -1.29 -2.07 -1.74; O 2.71 0.68 1.51; Zn -3.17 -0.07 1.10", "its_own_atoms'_wavenumbers_cm⁻¹": [762, 622, 525, 460, 312, 250], "formation_energy_eV": {"r²SCAN": 4.96, "HSE06": 5.06, "DD-PBE0": 5.4, "HISS": 5.65, "HSE06, relaxed": 5.07}, "of_which_the_images'_correction_in_r²SCAN_eV": 0.1, "to_add_for_a_free_energy_eV": {"against": "1 bar of N₂ and 0.2 bar of O₂"}}, {"charge": "0", "starting_structures": "11, of which 2 shared their charge with a band, or had no bond to hold it", "its_anions": [{"atom": "N", "its_metals_(and_how_many_O_each_has)": "Zn at 2.06 Å (3 O), Zn at 2.08 Å (3 O), In at 2.20 Å (4 O), In at 2.34 Å (5 O)", "Bader_charge_e": -1.26, "spin": 0.6}], "atoms_with_at_least_0.1_of_the_hole's_spin": [{"atom": "N", "its_metals_(and_how_many_O_each_has)": "Zn at 2.06 Å (3 O), Zn at 2.08 Å (3 O), In at 2.20 Å (4 O), In at 2.34 Å (5 O)", "Bader_charge_e": -1.26, "spin": 0.6, "is_the_defect's_own_atom": true}], "from_the_chosen_site_Å": 0.03, "film's_change": {"furthest_move": "Zn by 0.71 Å", "move_over_0.5_Å": "1 Zn and 1 O", "bonds_broken": "1 Zn–O", "bonds_made": "1 Zn–O"}, "atoms_within_3.5_Å_xyz": "N 0.00 0.00 0.00; Zn 0.45 -0.17 2.00; Zn -1.17 1.62 0.59; In -0.09 -2.19 -0.26; In 1.84 1.42 -0.25; Zn -1.71 -0.06 -1.95; O -2.59 0.93 -0.48; O 2.20 0.62 1.68; O 0.34 2.84 0.22; O 0.44 -2.11 1.91; O -1.86 -2.02 -1.62; O 1.67 -2.52 -1.31; O 1.77 1.89 -2.29", "formation_energy_eV": {"r²SCAN": 4.53, "HSE06": 4.69, "DD-PBE0": 4.7, "HISS": 4.87, "HSE06, relaxed": 4.68}}, {"charge": "−1", "starting_structures": "24", "it_is": "a nitride ion", "its_anions": [{"atom": "N", "its_metals_(and_how_many_O_each_has)": "Zn at 2.09 Å (4 O), Zn at 2.11 Å (3 O), Zn at 2.12 Å (3 O), In at 2.17 Å (4 O), In at 2.20 Å (4 O)", "Bader_charge_e": -1.56}], "from_the_chosen_site_Å": 0.19, "film's_change": {"furthest_move": "Zn by 0.72 Å", "move_over_0.5_Å": "1 Zn and 1 O", "bonds_broken": "1 Zn–O", "bonds_made": "1 Zn–O"}, "atoms_within_3.5_Å_xyz": "N 0.00 0.00 0.00; Zn -1.38 0.02 -1.57; Zn -1.14 1.63 0.70; Zn 0.50 -0.13 2.06; In 0.03 -2.16 -0.11; In 1.80 1.26 -0.17; O -2.66 1.02 -0.32; O 0.44 2.83 0.35; O 0.54 -2.08 2.07; O 2.29 0.65 1.81; O -1.82 -1.97 -1.47; O 1.79 -2.56 -1.15; O 1.87 1.92 -2.16", "its_own_atoms'_wavenumbers_cm⁻¹": [576, 498, 388], "highest_filled_Kohn–Sham_level,_where_it's_over_the_valence_edge_and_lies_at_the_defect,_from_the_conduction_edge_eV": {"r²SCAN": -0.52, "HSE06": -1.51, "DD-PBE0": -2.22, "HISS": -2.27, "HSE06, relaxed": -1.58}, "formation_energy_eV": {"r²SCAN": 4.11, "HSE06": 3.83, "DD-PBE0": 3.53, "HISS": 3.71, "HSE06, relaxed": 3.8}, "of_which_the_images'_correction_in_r²SCAN_eV": 0.1, "to_add_for_a_free_energy_eV": {"against": "1 bar of N₂ and 0.2 bar of O₂", "100 °C": -0.05}}], "between_the_charges'_forms_in_r²SCAN_Å": {"+1 and 0": 0.8, "+1 and −1": 0.7, "0 and −1": 0.2}, "levels_from_the_conduction_edge_eV": {"(+1/−1)": {"r²SCAN": -0.43, "HSE06": -0.61, "DD-PBE0": -0.93, "HISS": -0.97, "HSE06, relaxed": -0.63}, "(+1/0)": {"r²SCAN": -0.43, "HSE06": -0.37, "DD-PBE0": -0.69, "HISS": -0.77, "HSE06, relaxed": -0.39}, "(0/−1)": {"r²SCAN": -0.42, "HSE06": -0.86, "DD-PBE0": -1.17, "HISS": -1.16, "HSE06, relaxed": -0.88}}, "those_levels_over_the_valence_edge_eV": {"(+1/−1)": {"r²SCAN": 0.53, "HSE06": 1.48, "DD-PBE0": 1.88, "HISS": 1.99, "HSE06, relaxed": 1.5}, "(+1/0)": {"r²SCAN": 0.53, "HSE06": 1.72, "DD-PBE0": 2.12, "HISS": 2.18, "HSE06, relaxed": 1.74}, "(0/−1)": {"r²SCAN": 0.53, "HSE06": 1.23, "DD-PBE0": 1.64, "HISS": 1.79, "HSE06, relaxed": 1.25}}, "correlation_energy_U,_the_second_electron's_level_less_the_first's_eV": {"r²SCAN": 0.01, "HSE06": -0.49, "DD-PBE0": -0.48, "HISS": -0.39, "HSE06, relaxed": -0.49}, "stablest_of_these_charges_at_the_conduction_edge,_before_any_hop": {"r²SCAN": "−1", "HSE06": "−1", "DD-PBE0": "−1", "HISS": "−1", "HSE06, relaxed": "−1"}, "those_methods_agree_on_it": true, "notes": ["Adding this defect and undoing it lowered the cell by 1.13 eV in r²SCAN, so the search began again from the lower cell, in which the chosen O may have moved, and all values are counted from that.", "At charge +1, a lower form was kept from the search before that. Its film's change may include the difference between the two cells.", "At charge +1, the film doesn't go back once the defect is undone, but in r²SCAN stays 0.11 eV over where it began."], "note_on_the_runs": "A run of rough relaxations has up to four, with the time of all and the steps of the longest.", "run_times": ["rough r²SCAN relaxations of a search, in our DFT code, 115 runs (150 atoms): 41 to 3,035 s each on 4 vCPUs (AMD EPYC, Intel Xeon).", "relaxations with a learned potential, and not DFT, 8 runs (150 atoms): 3 to 8 s each on one shared H100.", "r²SCAN relaxation and single point, in our DFT code, 9 runs (150 atoms): 141 to 470 s each on 8 vCPUs (AMD EPYC, Intel Xeon).", "single points in HSE06, DD-PBE0, HISS, with the search for lower states, in our DFT code, 4 runs (150 atoms): 35 to 111 s each on one H100.", "HSE06 relaxation and single point, in our DFT code, 4 runs (150 atoms): 21 to 49 s each on one H100.", "r²SCAN force constants by finite differences, in our DFT code, 3 runs (150 atoms): 472 to 632 s each on 8 vCPUs (Intel Xeon).", "the molecule N₂ in each method, with its modes, in our DFT code (2 atoms): 181 s on 8 vCPUs (AMD EPYC).", "the molecule O₂ in each method, in our DFT code (2 atoms): 44 s on one H200.", "rough r²SCAN relaxations of a search, in our DFT code (150 atoms): 7 s on one H200.", "single points in r²SCAN, HSE06, DD-PBE0, HISS, with the search for lower states, in our DFT code (150 atoms): 102 s on one H100.", "single points in HSE06, with the search for lower states, in our DFT code (150 atoms): 38 s on one H100.", "r²SCAN relaxation and single point, in our DFT code (150 atoms): 10 s on one H200."]}